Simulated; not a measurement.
{"formula": "GdTa3O9", "space_group": "Pnma", "property": "magnetic ground state among collinear orders", "method": {"name": "r²SCAN", "program": "dft", "known_error": "On compounds whose moments are Gd's in our tests, it told rightly whether a magnet has a net moment or is an antiferromagnet in 74 of 88, and gave a net moment to 14 of the 68 antiferromagnets. Its competing phases and elements may have used any of our builds. Put on one zero, their energies agreed within 0.13 meV per atom in nine of ten, but about one magnetic run in fifty ended in another state."}, "notes": ["The moments are spins alone, and a site's is that within a sphere whose radius is about 0.4 of its atom's shortest bond.", "The values with spin–orbit coupling rest on a further run, with no atom moved and the spins started along c. All the others leave it out.", "In a wide-gap oxide of Ti, V, Nb, Ta, Mo or W, the gap in r²SCAN is typically 0 to 15% below the measured edge of absorption, by our tests."], "caution": "Some of these results are doubtful; see the notes after them.", "structure": {"cell": {"a": 6.453, "b": 7.604, "c": 12.496}, "sites": [["Gd", "4c", 0.0561, 0.25, 0.4686], ["Ta", "4a", 0, 0, 0], ["Ta", "8d", 0.204, 0.0024, 0.7133], ["O", "4c", 0.1649, 0.25, 0.6714], ["O", "4c", 0.2997, 0.25, 0.1947], ["O", "4c", 0.4296, 0.25, 0.4735], ["O", "8d", 0.015, 0.0432, 0.8429], ["O", "8d", 0.1047, 0.0333, 0.332], ["O", "8d", 0.207, 0.5298, 0.5376]], "relaxed_in": "r²SCAN", "starting_structure": "a calculated one from the Alexandria database"}, "values": {"magnetic_order": "antiferromagnetic", "kind_of_order_is_decided_in_this_method": false, "net_moment_μB_per_formula_unit": 0.0, "site_moments_μB": {"Gd": [6.89, -6.89]}, "with_spin_orbit": {"sizes_of_spin_moments_μB": {"Gd": 6.87}}, "without_it_on_the_same_k_points": {"sizes_of_spin_moments_μB": {"Gd": 6.89}}, "list_of_orders": [{"order": "the ground state's order (spins opposed in all of the Gd–Gd pairs at 3.95 Å, all at 6.34 Å and none at 6.45 Å)", "energy_meV_per_magnetic_atom": -0.1}, {"order": "spins opposed in all of the Gd–Gd pairs at 3.95 Å, none at 6.34 Å and none at 6.45 Å", "energy_meV_per_magnetic_atom": -0.1}, {"order": "spins opposed in all of the Gd–Gd pairs at 3.95 Å, half at 6.34 Å and all at 6.45 Å", "energy_meV_per_magnetic_atom": -0.1}, {"order": "spins opposed in half of the Gd–Gd pairs at 3.95 Å, half at 6.34 Å and all at 6.45 Å", "energy_meV_per_magnetic_atom": -0.1}, {"order": "parallel spins", "energy_meV_per_magnetic_atom": 0}]}, "ground_state": {"method": "r²SCAN", "program": "dft", "energy_above_hull_meV_per_atom": 10}, "notes_on_the_results": {"notes": ["By their coarse meshes of k-points, the list's energies can be several meV off.", "The lowest orders that were compared lie within 1 meV per magnetic atom of each other, so in this method the crystal would order only below about 10 K, if at all, unless other pairs of spins couple more strongly.", "The crystal lies 10 meV per atom above another structure of this formula, one from the Materials Project in space group P2_1/m.", "The magnetic order is undecided, since the lowest states are too close to rank with confidence. One of them has a net moment of 3.5 μB per formula unit, and the values are for another. Spins are opposed in all of the Gd–Gd pairs at 3.95 Å. The spins form alternating (011) layers, 2.8 to 3.7 Å apart.", "This is the lowest state found from 11 collinear starts. The list's distances and energies, per Gd, are from rougher runs with fewer k-points, on the structure relaxed from parallel spins. With the full k-points, and relaxed only where that promised a gain, this state lies 0.1 meV per Gd below parallel spins. Relaxing this order promised next to no gain, so its structure is the one to which the parallel start relaxed. The list leaves out further states, from −0.1 up."]}}